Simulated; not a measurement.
{"formula": "SrCeS3", "space_group": "Pnma", "property": "refractive index and optical absorption", "method": {"name": "r²SCAN by independent particles, moved to HSE06's gap, without excitons, local fields, phonons or spin–orbit coupling", "program": "dft", "known_error": "In our tests on 54 crystals with direct gaps over 1.2 eV, it missed the refractive index measured below the gap by 3% on average, while Abbe numbers were about a quarter too high, and absorption near the edge was often only half the measured."}, "notes": ["r²SCAN misplaces the f levels of Ce, so the transitions from or to them are unreliable.", "The onsets share the error of HSE06's gap. In our three tests on gaps that end in an empty f level, HSE06 without spin–orbit coupling lay 0 to 1.1 eV above the measured optical gap.", "The remaining notes are on the crystal's structure and ground state.", "r²SCAN leaves the 4f electron of trivalent Ce at the Fermi level, which can make an insulator a metal. A partly filled 4f shell has several states in r²SCAN, and a calculation can end in one that is up to 0.1 eV per atom above the lowest."], "caution": "Some of these results are doubtful; see the notes after them.", "structure": {"cell": {"a": 7.554, "b": 4.166, "c": 15.69}, "sites": [["Sr", "4c", 0.1306, 0.25, 0.2059], ["Ce", "4c", 0.2638, 0.25, 0.9563], ["S", "4c", 0.0137, 0.25, 0.4048], ["S", "4c", 0.1618, 0.25, 0.7916], ["S", "4c", 0.3685, 0.25, 0.5534]], "relaxed_in": "r²SCAN", "starting_structure": "a calculated one from the Alexandria database"}, "values": {"refractive_index_at_long_wavelengths": 2.77, "electronic_permittivity": 7.7, "refractive_index_at_589_nm": 3.45, "refractive_index_at_589_nm_by_polarisation": {"along a": 3.61, "along b": 3.31, "along c": 3.48}, "birefringence_at_long_wavelengths": 0.09, "birefringence_at_589_nm": 0.302, "abbe_number": null, "onset_of_direct_absorption_at_1_per_μm_eV": 1.74, "onset_above_band_gap_eV": 0.22, "onset_of_direct_absorption_at_10_per_μm_eV": 1.88, "direct_absorption_at_589_nm_per_μm": 18, "efficiency_of_an_ideal_solar_cell_0.5_μm_thick_by_direct_absorption_percent": 25.0}, "ground_state": {"method": "r²SCAN", "program": "dft", "energy_above_hull_meV_per_atom": 20, "magnetic_order": "none"}, "notes_on_the_results": {"notes": ["Every transition is moved up by 0.77 eV, which makes the least direct gap 1.62 eV, as in HSE06. The band gap in HSE06 is 1.53 eV, and without phonons nothing is absorbed between the two.", "The transition across r²SCAN's least direct gap, at Γ, is weak: its Kane energy 2|p|²/m is 0.02 eV, as a mean over polarisations (0.04 along a, 0.00 along b and 0.01 along c). That is summed over the 2 transitions within about 0.03 eV of the lowest. No transition at that point up to 3.0 eV higher has a mean Kane energy of 1 eV.", "Some polarisation reaches 1 per μm at 1.69 eV, and at 1.82 eV all of them do, a spread of 0.13 eV. By axis, it is first reached at 1.69 eV along a, 1.82 eV along b and 1.76 eV along c.", "Up to 9 eV, the mean ε₂, smoothed by 0.1 eV, has peaks of 8.8 at 2.4 eV, 4.0 at 5.3 eV and 8.8 at 7.6 eV.", "Light of 589 nm lies above the direct gap, so the index there is the real part of a complex one, which we haven't tested and which can change fast with the wavelength. The mean index doesn't rise from 656 nm to 486, where it is 3.60 and 2.78, so it has no Abbe number.", "Sunlight (AM1.5G) offers 28.1 mA/cm² above the band gap of 1.53 eV, of which a film 500 nm thick on a mirror, with no reflection at its front, absorbs 22.2 by direct transitions. With only the radiative loss of a perfect absorber with that gap, a film's efficiency would be 25.0%.", "Spin–orbit coupling, which is left out, narrows the band gap by 0.07 eV, and may move the onsets by as much.", "The remaining notes are on the crystal's structure and ground state.", "At its size, the gap in r²SCAN is typically 20 to 40% too narrow, by our tests, and can be under half the real one.", "Its Ce comes out tetravalent, with no moment, which is doubtful in a compound without N, O, F or Cl: in our tests Ce was trivalent in all 30 such compounds that had a gap and a measured structure, though most of their formulas ask for that. So the real crystal, if it exists, may have moments on Ce, and then a narrower gap or none, whatever the method's usual error."]}, "run_times": {"this_property": ["HSE06 single point with band energies (20 atoms, 30 k-points, bands at 7 k-points): 3.3 min on 32 vCPUs (Intel Xeon).", "r²SCAN single point with independent-particle optics (20 atoms, 80 k-points, 40-point k-mesh for the optics, 238 bands, k·p interpolation between the k-points): 93 s on 4 vCPUs (AMD EPYC).", "r²SCAN single point with independent-particle optics (20 atoms, 80 k-points, 1 k-point for the optics, 98 empty bands): 39 s on 4 vCPUs (AMD EPYC).", "Together these used 1.9 vCPU-hours."]}}